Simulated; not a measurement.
{"formula": "V3Rh2Ir3", "space_group": "Immm", "property": "magnetic ground state among collinear orders", "method": {"name": "r²SCAN", "program": "dft", "known_error": "On metals of V to Ni other than oxides and halides in our tests, it told rightly whether a magnet has a net moment or is an antiferromagnet in 82 of 96, made strong magnets' net moments 14% too large on average, and gave moments to 13 of 22 that have no magnetic order. Its competing phases and elements may have used any of our builds. Put on one zero, their energies agreed within 0.13 meV per atom in nine of ten, but about one magnetic run in fifty ended in another state."}, "notes": ["The moments are spins alone, and a site's is that within a sphere whose radius is about 0.4 of its atom's shortest bond.", "A label such as V1 counts that element's sites, in the structure's order.", "The values with spin–orbit coupling rest on a further run, with no atom moved and the spins started along c. All the others leave it out.", "The polarisation is averaged over about 0.1 eV.", "Moments that are too large can reverse the polarisation's sign, as they do in iron.", "In our tests r²SCAN made most magnetic metals' net moments too large, a few by over half. A weak moment can be several times too large, and even a large one may not be real."], "caution": "Some of these results are doubtful; see the notes after them.", "structure": {"cell": {"a": 3.669, "b": 3.853, "c": 15.486}, "sites": [["V", "2a", 0, 0, 0], ["V", "4j", 0.5, 0, 0.3706], ["Rh", "4i", 0, 0, 0.2527], ["Ir", "2c", 0.5, 0.5, 0], ["Ir", "4j", 0.5, 0, 0.1238]], "relaxed_in": "r²SCAN", "starting_structure": "a calculated one from the Alexandria database"}, "values": {"magnetic_order": "ferromagnetic", "kind_of_order_is_decided_in_this_method": false, "net_moment_μB_per_formula_unit": 1.51, "magnetisation_T": 0.16, "site_moments_μB": {"V1": 0.92, "V2": 0.29, "Rh": -0.04, "Ir2": -0.04}, "spin_polarisation_at_fermi_level_percent": 1, "with_spin_orbit": {"sizes_of_spin_moments_μB": {"V": {"from": 0.32, "to": 0.93}}, "net_spin_moment_μB_per_formula_unit": 1.61}, "without_it_on_the_same_k_points": {"sizes_of_spin_moments_μB": {"V": {"from": 0.35, "to": 0.95}}, "net_spin_moment_μB_per_formula_unit": 1.69}, "list_of_orders": [{"order": "parallel spins", "energy_meV_per_magnetic_atom": 0}, {"order": "spins opposed in all of the V1–V1 pairs at 3.67 Å, none at 3.85 Å and half of the V2–V2 pairs at 4.58 Å", "energy_meV_per_magnetic_atom": 4.5}, {"order": "spins opposed in none of the V1–V1 pairs at 3.67 Å, none at 3.85 Å and all of the V2–V2 pairs at 4.58 Å", "energy_meV_per_magnetic_atom": 5.0}]}, "ground_state": {"method": "r²SCAN", "program": "dft", "energy_above_hull_meV_per_atom": 58}, "notes_on_the_results": {"notes": ["By their coarse meshes of k-points, the list's energies can be several meV off.", "The magnetic order is undecided, since the lowest states are too close to rank with confidence. One of them has opposed spins and no net moment, and the values are for another.", "This is the lowest state found from eight collinear starts. The list's distances and energies, per magnetic atom, are from rougher runs with fewer k-points, on the structure relaxed from parallel spins. With the two compared states relaxed and with the full k-points, the best other state lies 2.8 meV per magnetic atom higher. The list leaves out further states, from +13.0 up. The atoms that count as magnetic here are 1/3 of the V."]}}